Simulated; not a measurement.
{"formula": "Sb2Se3", "space_group": "C2/m", "property": "electric field gradients and quadrupole couplings", "method": {"name": "r²SCAN+rVV10", "program": "dft", "known_error": "In our tests on 74 crystals, 83 quadrupole couplings of various elements lay typically 10% from the measured ones, and within 25% four times in five, though small ones can be far off."}, "notes": ["The gradients are for atoms at rest. Vzz is the tensor's principal value of largest size. A coupling is the size of eQVzz/h, for the isotope's tabulated quadrupole moment Q (Stone, IAEA, INDC(NDS)-0833, 2021). A site's number counts its element's sites in the structure's order.", "Spin–orbit coupling is left out, which can move the gradients at and beside Sb. In our tests it moved some heavy elements' by next to nothing, and Bi's in Bi₂Se₃ by over half.", "The remaining notes are on the crystal's structure and ground state.", "Without spin–orbit coupling, a narrow gap in r²SCAN+rVV10 of a compound of Sb, Te, Hg or Tl can be too wide as well as too narrow."], "caution": "Some of these results are doubtful; see the notes after them.", "structure": {"cell": {"a": 14.096, "b": 4, "c": 9.913, "beta": 96.68}, "sites": [["Sb", "4i", 0.1142, 0, 0.4524], ["Sb", "4i", 0.3044, 0, 0.8632], ["Se", "4i", 0.1245, 0, 0.9616], ["Se", "4i", 0.2761, 0, 0.3452], ["Se", "4i", 0.4689, 0, 0.7088]], "relaxed_in": "r²SCAN+rVV10", "starting_structure": "a guess, made by putting other elements into another crystal's structure, and relaxing or resizing it with learned potentials"}, "values": {"sites": {"Sb1": {"Vzz_1e21_V_per_m2": -17.5, "asymmetry": 0.08, "Vzz_axis": "at 32° to its shortest bond (to Se)", "isotope": "121Sb", "quadrupole_coupling_size_MHz": 230, "highest_NQR_line_MHz": 68.8}, "Sb2": {"Vzz_1e21_V_per_m2": 2.22, "asymmetry": 0.81, "Vzz_axis": "at 70° to its shortest bond (to Se)", "isotope": "121Sb", "quadrupole_coupling_size_MHz": 29.1, "highest_NQR_line_MHz": 7.94}, "Se1": {"Vzz_1e21_V_per_m2": -6.15, "asymmetry": 0.52}, "Se2": {"Vzz_1e21_V_per_m2": 18.6, "asymmetry": 0.66}, "Se3": {"Vzz_1e21_V_per_m2": -14.1, "asymmetry": 0.53}}}, "ground_state": {"method": "r²SCAN+rVV10", "program": "dft", "energy_above_hull_meV_per_atom": 16, "magnetic_order": "none"}, "notes_on_the_results": {"notes": ["By Löwdin's projections, Sb1's p orbital along the axis of Vzz holds 0.95 electrons, and the two across it 0.81 each on average; Sb2's p orbital along the axis of Vzz holds 0.80 electrons, and the two across it 0.82 each on average. These counts move charge from anions to cations, so they compare only between sites with like neighbours, and to about 0.03 electron. In our tests an imbalance of under 0.2 electron followed the gradient poorly.", "Where the asymmetry is near 1, Vzz's sign and axis say little.", "The remaining notes are on the crystal's structure and ground state.", "The crystal lies 16 meV per atom above another structure of this formula, a measured one (COD 1537807) in space group Pnma, whose strongest bonds, judged by their lengths, form chains."]}, "run_times": {"this_property": ["r²SCAN+rVV10 single point with electric field gradients (10 atoms, 144 k-points): 13 s on 16 vCPUs (AMD EPYC).", "r²SCAN+rVV10 single point (10 atoms, 144 k-points): 11 s on 16 vCPUs (AMD EPYC).", "Together these used 6.4 vCPU-minutes."]}}